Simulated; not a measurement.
{"formula": "Tl3NbSe3S", "space_group": "R3m", "property": "orbital make-up of the electronic states", "method": {"name": "r²SCAN+rVV10, with Löwdin's projections of the states", "program": "our DFT code", "known_error": "In our tests on 61 crystals, our DFT code and VASP agreed within 0.05 eV on a centre and 1 point on a share nine times in ten, but another choice of orbitals often changes a share by 10 to 60% of itself, and typically moves a centre by 0.1 eV, or by 0.3 for an early metal's d and 0.7 for a metal's p."}, "notes": ["Our DFT code projects the states on free atoms' orbitals, made orthogonal by Löwdin's method, and our own script averages over energy, so counts and shares are approximate.", "A shell's centre is the mean energy of the middle 80% of its filled states, over all its element's atoms, and its marks are the means around their 10% and 90% points. Its count includes its share of the bonds, so a formally empty shell has one too.", "Energies are from the valence-band top, and states are counted down to −17 eV. A shell may have gaps between its marks, so its centre is a mean and needn't be a level. Weight in a distant band can pull a mark far out, and the centre too.", "The shares of the highest filled and the lowest empty state are means over any states that are degenerate with them. Those within 0.3 eV can differ, since a flatter band nearby can outweigh that state.", "The rest of the states lies in shells that aren't named, such as most elements' outer s, or in no orbital, as between the atoms. Most metals' empty p shells aren't projected on, so their neighbours' counts and shares take in part of that weight.", "These states are calculated without spin–orbit coupling, which would split Se 4p and Tl 6p.", "The remaining notes are on the crystal's structure and ground state.", "The gap in r²SCAN+rVV10 is typically 20 to 30% too narrow, by our tests.", "With spin–orbit coupling a gap in r²SCAN+rVV10 is usually too narrow, so it needn't be nearer the real one than the gap without."], "values": {"filled_shells": {"Tl 6s": {"electrons_per_atom": 1.9, "centre_eV": -4.08, "lower_mark_eV": -5.6, "upper_mark_eV": -0.7}, "Tl 6p": {"electrons_per_atom": 1.0, "centre_eV": null, "lower_mark_eV": null, "upper_mark_eV": -1.1}, "Nb 4d": {"electrons_per_atom": 3.9, "centre_eV": null, "lower_mark_eV": null, "upper_mark_eV": -0.8}, "Se 4p": {"electrons_per_atom": 4.4, "centre_eV": -1.72, "lower_mark_eV": -3.7, "upper_mark_eV": -0.5}, "S 3p": {"electrons_per_atom": 4.5, "centre_eV": -2.09, "lower_mark_eV": -3.9, "upper_mark_eV": -0.8}}, "shares_within_0.3_eV_of_the_valence_band_top_percent": {"Se 4p": 66, "Tl 6s": 18, "Nb 4d": 8, "S 3p": 3, "Tl 6p": 2, "the rest": 2}, "shares_within_0.3_eV_of_the_conduction_band_bottom_percent": {"Nb 4d": 50, "Tl 6p": 24, "Se 4p": 16, "S 3p": 5, "Tl 6s": 1, "the rest": 5}, "shares_of_the_highest_filled_state_percent": {"Se 4p": 72, "Tl 6s": 18, "S 3p": 3, "Nb 4d": 3, "Tl 6p": 1, "the rest": 3}, "shares_of_the_lowest_empty_state_percent": {"Nb 4d": 57, "Tl 6p": 22, "Se 4p": 16, "S 3p": 2, "the rest": 3}}, "structure": {"cell": {"a": 11.163, "c": 6.615}, "sites": [["Tl", "9b", 0.1596, 0.8404, 0], ["Nb", "3a", 0, 0, 0.6434], ["Se", "9b", 0.1184, 0.8816, 0.5278], ["S", "3a", 0, 0, 0.9854]], "relaxed_in": "r²SCAN+rVV10", "starting_structure": "a calculated one from the Open Quantum Materials Database"}, "ground_state": {"method": "r²SCAN+rVV10", "program": "our DFT code", "energy_above_hull_meV_per_atom": 6, "magnetic_order": "none"}, "notes_on_the_results": {"notes": ["Part of Tl 6p lies far down, among the s bands, which pull its lower mark down to −12.1 eV, and can pull its centre too, which comes out at −3.87 eV, so neither is given as a value.", "Part of Nb 4d lies far down, among the s bands, which pull its lower mark down to −7.9 eV, and can pull its centre too, which comes out at −2.40 eV, so neither is given as a value."]}, "run_times": {"this_property": ["Our DFT code, r²SCAN+rVV10 single point with density of states (8 atoms, 5×5×5 k-mesh, 10×10×10 k-mesh for the density of states): 32 s on 16 vCPUs (Intel Xeon)."]}}